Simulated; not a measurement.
{"formula": "Cd2Ru(CN)6", "space_group": "P-31m", "property": "refractive index and optical absorption", "method": {"name": "r²SCAN by independent particles, moved to HSE06's gap, without excitons, local fields, phonons or spin–orbit coupling", "program": "dft", "known_error": "In our tests on 54 crystals with direct gaps over 1.2 eV, it missed the refractive index measured below the gap by 3% on average, while Abbe numbers were about a quarter too high, and absorption near the edge was often only half the measured."}, "notes": ["If this gap lies between the filled and the empty d levels of Ru, excitations within that shell can absorb light far below it.", "The onsets share the error of HSE06's gap. In our tests on 13 compounds of Ru, Rh or Os without moments, to which it gave under 2.3 eV, HSE06's gap was always wider than the measured one, by 0.35 eV on average.", "The remaining notes are on the crystal's structure and ground state.", "The gap in r²SCAN is typically 20 to 30% too narrow, by our tests."], "caution": "Some of these results are doubtful; see the notes after them.", "structure": {"cell": {"a": 6.355, "c": 6.623}, "sites": [["Cd", "2c", "1/3", "2/3", 0], ["Ru", "1b", 0, 0, 0.5], ["C", "6k", 0.2494, 0, 0.3155], ["N", "6k", 0.3846, 0, 0.1949]], "relaxed_in": "r²SCAN", "starting_structure": "a calculated one from the Open Quantum Materials Database"}, "values": {"refractive_index_at_long_wavelengths": 1.94, "electronic_permittivity": 3.74, "refractive_index_at_589_nm": 1.99, "refractive_index_at_589_nm_by_polarisation": {"across c": 1.94, "along c": 2.09}, "birefringence_at_long_wavelengths": 0.132, "birefringence_at_589_nm": 0.149, "abbe_number": 24, "onset_of_direct_absorption_at_1_per_μm_eV": 4.07, "onset_above_band_gap_eV": 0.03, "onset_of_direct_absorption_at_10_per_μm_eV": 4.52, "direct_absorption_at_589_nm_per_μm": 0, "efficiency_of_an_ideal_solar_cell_0.5_μm_thick_by_direct_absorption_percent": 0.0}, "ground_state": {"method": "r²SCAN", "program": "dft", "energy_above_hull_meV_per_atom": 133, "magnetic_order": "none"}, "notes_on_the_results": {"notes": ["Every transition is moved up by 0.87 eV, which makes the least direct gap 4.04 eV, as in HSE06. That is also its band gap.", "The transition across r²SCAN's least direct gap, at Γ, is allowed: its Kane energy 2|p|²/m is 1.44 eV, as a mean over polarisations (2.2 across c and 0.00 along c). That is summed over the 2 transitions within about 0.03 eV of the lowest.", "Some polarisation reaches 1 per μm at 4.05 eV, and at 4.48 eV all of them do, a spread of 0.43 eV. By axis, it is first reached at 4.05 eV across c and 4.48 eV along c.", "Up to 11 eV, the mean ε₂, smoothed, has peaks of 3.0 at 4.8 eV, 4.9 at 6.3 eV, 6.2 at 7.0 eV and 6.2 at 9.0 eV.", "Spin–orbit coupling, which is left out, narrows the band gap by 0.06 eV, and may move the onsets by as much."]}, "run_times": {"this_property": ["HSE06 single point with band energies (15 atoms, 3×3×3 k-mesh, bands at 5 k-points): 17 s on 16 vCPUs (AMD EPYC).", "r²SCAN single point with independent-particle optics, 2 runs (15 atoms, 81 k-points): 17 s (1 k-point for the optics, 30 empty bands) and 3.0 min (54 empty bands) on 4 vCPUs (AMD EPYC).", "Together these used 18 vCPU-minutes."]}}